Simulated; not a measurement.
{"formula": "LuBi3O6", "space_group": "R-3", "property": "Seebeck coefficient against doping and temperature", "of": {"carriers": "electrons"}, "method": {"name": "Boltzmann equation at a constant relaxation time, on r²SCAN's bands with spin–orbit coupling", "program": "The DFT code and BoltzTraP2 26.3.1", "known_error": "In our only tests with gaps over 1 eV in r²SCAN, on three oxides and TiCoSb, whose gaps reach 2.2 eV, it fell short of all 14 measured coefficients, typically by a third."}, "notes": ["BoltzTraP2 interpolated the bands from 105 k-points that symmetry leaves distinct, and misses further points near the edges by about 1 meV.", "Each mass is that of one parabolic band with as many electrons and the same conductivity or Seebeck coefficient.", "The values without an axis are for grains of all orientations side by side.", "While one sign of carrier conducts, the coefficient depends on how the relaxation time changes with energy, and not on its length. The second set of values has scattering in proportion to the density of states, which in doped crystals missed measurements by more, nearly always falling short, and sometimes had the wrong sign.", "The highest power factor is sought among the dopings of 10¹⁷ to 10²¹ per cm³ that give the coefficient the carriers' own sign, and leave the Fermi level within 0.5 eV of the gap.", "Doping only moves the Fermi level in the static crystal's bands, which is crude at 10²¹ per cm³. Phonon drag and polarons are left out, and whether the crystal can be so doped or so heated isn't calculated.", "The remaining notes are on the crystal's structure and ground state.", "With spin–orbit coupling a gap in r²SCAN is usually too narrow, so it needn't be nearer the real one than the gap without."], "structure": {"cell": {"a": 10.336, "c": 10.951}, "sites": [["Lu", "3a", 0, 0, 0], ["Lu", "3b", 0, 0, 0.5], ["Bi", "18f", 0.0494, 0.257, 0.2058], ["O", "18f", 0.021, 0.1737, 0.869], ["O", "18f", 0.0526, 0.202, 0.3921]], "relaxed_in": "r²SCAN", "starting_structure": "a calculated one from the Materials Project"}, "values": {"net_doping_per_cm3": [1e+18, 1e+19, 1e+20, 1e+21], "seebeck_coefficient_microvolt_per_K": {"300 K": [-623, -425, -234, -73], "600 K": [-702, -504, -307, -117], "900 K": [-739, -541, -343, -148]}, "seebeck_coefficient_with_scattering_by_density_of_states_microvolt_per_K": {"300 K": [-554, -356, -164, -39], "600 K": [-644, -446, -251, -82], "900 K": [-695, -497, -300, -116]}, "seebeck_coefficient_by_axis_microvolt_per_K": {"a": {"300 K": [-622, -425, -234, -73], "600 K": [-702, -504, -307, -118], "900 K": [-740, -542, -344, -149]}, "c": {"300 K": [-625, -427, -236, -74], "600 K": [-702, -504, -306, -114], "900 K": [-737, -539, -340, -144]}}, "conductivity_over_relaxation_time_1e18_per_ohm_m_s": {"300 K": [0.014, 0.14, 1.4, 11], "600 K": [0.011, 0.11, 1.1, 9.2], "900 K": [0.009, 0.09, 0.88, 7.5]}, "conductivity_over_relaxation_time_by_axis_1e18_per_ohm_m_s": {"a": {"300 K": [0.016, 0.16, 1.6, 13], "600 K": [0.013, 0.13, 1.3, 11], "900 K": [0.01, 0.1, 1.0, 8.8]}, "c": {"300 K": [0.0092, 0.092, 0.92, 7.9], "600 K": [0.0076, 0.076, 0.75, 6.2], "900 K": [0.006, 0.06, 0.59, 5.0]}}, "fermi_level_above_the_conduction_band_bottom_eV": {"300 K": [-0.12, -0.06, 0.01, 0.11], "600 K": [-0.3, -0.18, -0.06, 0.09], "900 K": [-0.51, -0.33, -0.15, 0.06]}, "conductivity_mass_in_electron_masses": {"300 K": [2.1, 2.1, 2.1, 2.5], "600 K": [2.5, 2.5, 2.5, 3.1], "900 K": [3.1, 3.1, 3.2, 3.7]}, "seebeck_mass_in_electron_masses": {"300 K": [2.7, 2.7, 2.8, 2.5], "600 K": [2.5, 2.5, 2.5, 2.2], "900 K": [2.2, 2.2, 2.2, 2.0]}, "highest_power_factor_over_relaxation_time_1e10_W_per_m_K2_s": {"300 K": 9.6, "600 K": 15, "900 K": 18}, "doping_at_that_power_factor_per_cm3": {"300 K": 4e+20, "600 K": 4e+20, "900 K": 6e+20}, "seebeck_coefficient_at_that_power_factor_microvolt_per_K": {"300 K": -143, "600 K": -182, "900 K": -189}, "gap_of_these_bands_eV": 2.5}, "ground_state": {"method": "r²SCAN", "program": "dft", "energy_above_hull_meV_per_atom": 67, "magnetic_order": "none"}, "notes_on_the_results": {"notes": ["The bands have a gap of 2.50 eV, against a gap of 2.75 eV without spin–orbit coupling.", "Within 0.3 eV of their bottom, the conduction bands have minima at the zone-boundary point k = (0, 1, 0.5) (one valley) and at a point near k = (0.87, −0.58, 0.35) (6 valleys, 0.30 eV higher). Here k is in the reciprocal axes of the conventional cell. Valleys with a barrier of under 15 meV between them count as one.", "The remaining notes are on the crystal's structure and ground state.", "Without spin–orbit coupling, a wide gap in r²SCAN of an oxide of Bi is typically within about 10% of the measured edge of absorption."]}, "run_times": {"this_property": ["r²SCAN+SOC single point with band energies, 2 runs (20 atoms, 54 k-points): 32 s (bands at 26 k-points) and 90 s (bands at 111 k-points) on 16 vCPUs (AMD EPYC).", "BoltzTraP2, band interpolation and Boltzmann transport (20 atoms, 16 bands, 105 irreducible k-points): 5 s on 4 vCPUs (AMD EPYC).", "BoltzTraP2, band interpolation and search for valleys (20 atoms, 16 bands, 105 irreducible k-points): 2 s on 4 vCPUs (AMD EPYC).", "Together these used 33 vCPU-minutes."]}}